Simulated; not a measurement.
{"formula": "KIr2GeP", "space_group": "I4mm", "property": "relaxed structure and formation energy", "method": {"name": "r²SCAN", "program": "our DFT code", "known_error": "On compounds other than oxides and halides in our tests, it missed measured formation enthalpies by 0.06 eV per atom and volumes by 1.6% on average. Its competing phases and elements may have used any of our builds. Put on one zero, their energies agreed within 0.13 meV per atom in nine of ten, but about one magnetic run in fifty ended in another state."}, "notes": ["A learned potential took the relaxation's first steps, and DFT finished it. No distortion of lower symmetry was looked for, except any that an order of spins or orbitals brings, so the crystal may be unstable against one.", "The values with spin–orbit coupling rest on a further run, with no atom moved. All the others leave it out. In our tests on six compounds, our DFT code and VASP differed by 0.01 eV per atom on average in the coupling's effect on the formation energy.", "The hull is built from a list of measured and predicted phases of these elements, in the same method. Most of those were relaxed by a learned potential and then loosely by DFT, which in a few left the potential's cell as it was.", "In our tests the cohesive energies of 22 transition metals missed by 0.4 eV per atom on average, and a compound carries its elements' errors in proportion.", "The states at the Fermi level are averaged over about 0.1 eV.", "Our list of phases has no other structure of this formula, so none was compared."], "structure": {"cell": {"a": 3.988, "c": 13.467}, "sites": [["K", "2a", 0, 0, 0], ["Ir", "4b", 0, 0.5, 0.2349], ["Ge", "2a", 0, 0, 0.3441], ["P", "2a", 0, 0, 0.6486]], "relaxed_in": "r²SCAN", "before_relaxation": {"source": "a calculated one from the Open Quantum Materials Database", "space_group": "I4mm", "cell": {"a": 4.038, "c": 12.807}, "sites": [["K", "2a", 0, 0, 0], ["Ir", "4b", 0, 0.5, 0.2387], ["Ge", "2a", 0, 0, 0.3536], ["P", "2a", 0, 0, 0.648]]}}, "values": {"formation_energy_eV_per_atom": -0.606, "energy_above_hull_meV_per_atom": 0, "cohesive_energy_eV_per_atom": 5.08, "band_gap_eV": 0.0, "states_at_fermi_level_per_eV_per_atom": 0.23, "unenhanced_sommerfeld_coefficient_mJ_per_K2_per_mol_of_atoms": 0.54, "density_g_per_cm3": 8.17, "volume_Å3_per_atom": 21.42, "magnetic_order": "none", "formation_energy_with_spin_orbit_eV_per_atom": -0.58, "band_gap_with_spin_orbit_eV": 0.0, "states_at_fermi_level_with_spin_orbit_per_eV_per_atom": 0.24, "dimensions_of_bonding": 3, "is_polar": true, "nearest_neighbours_Å": {"Ir–P": 2.31, "Ir–Ge": 2.48, "K–P": 3.46}, "neighbours": {"K": "4 P at 3.46 Å and 4 Ge at 3.52 Å", "Ir": "2 P at 2.31 Å, 2 Ge at 2.48 Å and 4 Ir at 2.82 Å", "Ge": "4 Ir at 2.48 Å and 4 K at 3.52 Å", "P": "4 Ir at 2.31 Å and 4 K at 3.46 Å [PIr₄K₄ square antiprism]"}, "shortest_distances_of_other_pairs_Å": {"K–Ir": 3.74, "K–K": 3.99, "Ge–Ge": 3.99}, "lowest_mixture_of_other_formulas": [{"formula": "KIr2P2", "space_group": "I4/mmm", "share_of_atoms": 0.5, "formation_energy_eV_per_atom": -0.745, "structure_is_from": "the Materials Project"}, {"formula": "KIrGe", "space_group": "P4/nmm", "share_of_atoms": 0.3, "formation_energy_eV_per_atom": -0.376, "structure_is_from": "OQMD"}, {"formula": "IrGe", "space_group": "Pnma", "share_of_atoms": 0.2, "formation_energy_eV_per_atom": -0.335, "structure_is_from": "the Materials Project"}], "energy_above_that_mixture_meV_per_atom": -54}, "notes_on_the_results": {"notes": ["The formation energy is relative to bcc K, fcc Ir, diamond Ge and black P (measured enthalpies usually start from red P or else from white P, which lies higher).", "The relaxed crystal is itself among the listed phases, one from OQMD.", "No lower state came from starting with parallel spins.", "Its electrons could fill whole bands, but these overlap the next by at least 1.08 eV."]}, "run_times": {"relaxation_and_ground_state": ["The learned potential PET-MAD, first guess at the structure, which DFT may not use (5 atoms): 15 s on 4 vCPUs (Intel Xeon).", "Our DFT code, r²SCAN single point, 5 runs (5 atoms): from 4 s (100 k-points, spin-polarised) to 11 s (400 k-points, spin-polarised, light settings) on 4 vCPUs (AMD EPYC), summing to 33 s.", "Our DFT code, r²SCAN relaxation, 2 runs (5 atoms): 9 s (400 k-points, 7 steps) and 12 s (800 k-points, 5 steps) on 4 vCPUs (AMD EPYC).", "Our DFT code, r²SCAN single point with band energies (5 atoms, 400 k-points, bands at 184 k-points): 11 s on 4 vCPUs (AMD EPYC).", "Our DFT code, r²SCAN single point with density of states (5 atoms, 243 k-points, 1,944-point k-mesh for the density of states): 9 s on 4 vCPUs (AMD EPYC).", "Our DFT code, r²SCAN+SOC single point with density of states (5 atoms, 243 k-points, 1,944-point k-mesh for the density of states): 20 s on 16 vCPUs (Intel Xeon).", "Together these used 11 vCPU-minutes."]}}